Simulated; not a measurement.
{"formula": "Gd2Ru3Ge5", "space_group": "Ibam", "property": "Bader charges", "method": {"name": "r²SCAN, with Bader's analysis of the density", "program": "our DFT code", "known_error": "In our tests on over 100 crystals, our DFT code's and VASP's mean charges of an element differed by 0.01 e in the median, and by about 0.3 e at most, in perchlorates, where our DFT code's match a calculation with all the electrons."}, "notes": ["Sites are numbered by element in the order of the structure's list, and are given only where an element's atoms differ by 0.05 e or more.", "A Bader charge is not an oxidation state: in a salt it's usually smaller, and in an alloy it also counts how the atoms share the space.", "Our own script averages the atoms' charges, and gives any maximum of the density on a bond between two like atoms of a non-metal or metalloid to those atoms.", "Electrons between the atoms, as in an electride, count as an atom's unless the density has a maximum there.", "The remaining notes are on the crystal's structure and ground state.", "r²SCAN can choose the wrong magnetic order in a metal."], "caution": "The crystal's structure or ground state is in some doubt; see the notes after the results.", "values": {"mean_charges_e": {"Gd": 1.6, "Ru": -0.72, "Ge": -0.21}, "charges_of_unlike_sites_e": {"Ru1": -0.49, "Ru2": -0.83, "Ge1": -0.1, "Ge2": -0.23, "Ge3": -0.24}, "mean_basin_volumes_Å3": {"Gd": 17.0, "Ru": 19.0, "Ge": 17.2}}, "structure": {"cell": {"a": 9.851, "b": 12.428, "c": 5.782}, "sites": [["Gd", "8j", 0.2311, 0.3619, 0], ["Ru", "4a", 0, 0, 0.25], ["Ru", "8j", 0.0925, 0.6466, 0], ["Ge", "4b", 0.5, 0, 0.25], ["Ge", "8g", 0, 0.2085, 0.25], ["Ge", "8j", 0.1731, 0.0895, 0]], "relaxed_in": "r²SCAN", "starting_structure": "a calculated one from the Open Quantum Materials Database"}, "ground_state": {"method": "r²SCAN", "program": "our DFT code", "energy_above_hull_meV_per_atom": 0, "magnetic_order": "antiferromagnetic", "kind_of_order_is_decided_in_this_method": false}, "notes_on_the_results": {"notes": ["The remaining notes are on the crystal's structure and ground state.", "The magnetic order is undecided, since the lowest states are too close to rank with confidence."]}, "run_times": {"this_property": ["Our DFT code, r²SCAN single point with Bader charges (20 atoms, 288 k-points, spin-polarised): 3.5 min on 16 vCPUs (AMD EPYC)."]}}